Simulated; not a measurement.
{"formula": "Hf5CoSn3", "space_group": "P6_3/mcm", "property": "electric field gradients and quadrupole couplings", "method": {"name": "r²SCAN", "program": "dft", "known_error": "In our tests on 74 crystals, none a known magnet or with a U, 83 quadrupole couplings lay typically 10% from the measured ones, but small ones can be far off, and in four salts with nearly degenerate d orbitals Fe's Mössbauer splittings were mostly 1.6 to 3 times too large."}, "notes": ["The gradients are for atoms at rest. Vzz is the tensor's principal value of largest size. A coupling is the size of eQVzz/h, for the isotope's tabulated quadrupole moment Q (Stone, IAEA, INDC(NDS)-0833, 2021). A site's number counts its element's sites in the structure's order.", "Spin–orbit coupling is left out, which can move the gradients at and beside Hf and Sn. In our tests it moved some heavy elements' by next to nothing, and Bi's in Bi₂Se₃ by over half.", "The gradients are those of the magnetic state, whose order, uneven filling of the orbitals or slight distortion can give a site a gradient or an asymmetry that the structure's symmetry forbids. Where it makes a site's atoms differ, the largest is given. An NQR line leaves out the hyperfine field of that order, which would split it.", "The remaining notes are on the crystal's structure and ground state.", "r²SCAN puts the magnetic metals Cr, Fe and Co too low in energy beside many of their compounds, so one that has been made can seem unstable, most of all where that element is among its competing phases.", "r²SCAN can give a metal moments that are too large, or that the real one lacks, and can choose the wrong order."], "caution": "Some of these results are doubtful; see the notes after them.", "values": {"sites": {"Hf1": {"Vzz_1e21_V_per_m2": -7.53, "asymmetry": 0.0, "isotope": "177Hf", "quadrupole_coupling_size_MHz": 614, "highest_NQR_line_MHz": 132}, "Hf2": {"Vzz_1e21_V_per_m2": -8.14, "asymmetry": 0.53, "isotope": "177Hf", "quadrupole_coupling_size_MHz": 663, "highest_NQR_line_MHz": 138}, "Co": {"Vzz_1e21_V_per_m2": -2.54, "asymmetry": 0.0, "Vzz_axis": "along c (towards a neighbouring Co)", "isotope": "59Co", "quadrupole_coupling_size_MHz": 25.8, "highest_NQR_line_MHz": 5.53}, "Sn": {"Vzz_1e21_V_per_m2": -10.9, "asymmetry": 0.85}}}, "structure": {"cell": {"a": 8.564, "c": 5.766}, "sites": [["Hf", "4d", "1/3", "2/3", 0], ["Hf", "6g", 0.2498, 0, 0.25], ["Co", "2b", 0, 0, 0], ["Sn", "6g", 0.6045, 0, 0.25]], "relaxed_in": "r²SCAN", "starting_structure": "a calculated one from the Materials Project"}, "ground_state": {"method": "r²SCAN", "program": "dft", "energy_above_hull_meV_per_atom": 18, "magnetic_order": "ferromagnetic"}, "notes_on_the_results": {"notes": ["By Löwdin's projections, Co's d orbitals hold 7.78 electrons, and dxy + dx²−y² − (dxz + dyz)/2 − dz² is 0.00, with z along the axis of Vzz. These counts move charge from anions to cations, so they compare only between sites with like neighbours, and to about 0.03 electron. A positive imbalance makes Vzz more positive, but uneven p orbitals, which aren't counted, often outweigh it.", "At Hf1, Hf2 and Sn, a coarser mesh of k-points may change the gradient by up to a quarter, or by 0.04 × 10²¹ V/m² where it is small.", "Where the asymmetry is near 1, Vzz's sign and axis say little."]}, "run_times": {"this_property": ["r²SCAN single point with electric field gradients, 2 runs (18 atoms, spin-polarised): 3.1 min (324 k-points) and 6.2 min (704 k-points) on 16 vCPUs (Intel Xeon).", "r²SCAN single point (18 atoms, 324 k-points, spin-polarised): 3.5 min on 16 vCPUs (Intel Xeon).", "Together these used 3.4 vCPU-hours."]}}